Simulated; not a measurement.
{"formula": "Pd3PtTe8", "space_group": "C2/m", "property": "band gap", "method": {"name": "HSE06, without phonons or spin–orbit coupling, but for the values that name the coupling", "program": "dft", "known_error": "In our tests HSE06 closed several narrow gaps, of up to 0.3 eV, and an optical one of 0.75 eV. A zero can also be false where the real crystal has a lower symmetry."}, "notes": ["The calculation keeps the crystal's symmetry, so it could miss a gap that needs orbitals or charges to order, or atoms to pair."], "values": {"band_gap_eV": 0.0, "band_gap_with_spin_orbit_eV": 0.0}, "structure": {"cell": {"a": 10.38, "b": 8.097, "c": 8.725, "beta": 126.49}, "sites": [["Pd", "2a", 0, 0, 0], ["Pd", "4f", 0.25, 0.25, 0.5], ["Pt", "2b", 0, 0.5, 0], ["Te", "4i", 0.0331, 0, 0.3322], ["Te", "4i", 0.4629, 0, 0.668], ["Te", "8j", 0.2155, 0.2514, 0.1645]], "relaxed_in": "r²SCAN+rVV10", "starting_structure": "a calculated one from the Alexandria database"}, "ground_state": {"method": "r²SCAN+rVV10", "program": "dft", "energy_above_hull_meV_per_atom": 1, "band_gap_eV": 0.0, "band_gap_with_spin_orbit_eV": 0.0, "magnetic_order": "none"}, "notes_on_the_results": {"notes": ["When HSE06 is made self-consistent with spin–orbit coupling, there is still no gap."]}, "run_times": {"this_property": ["HSE06 single point with band energies (12 atoms, 48 k-points, bands at 10 k-points): 1.8 min on 16 vCPUs (Intel Xeon).", "HSE06 single point (12 atoms, 48 k-points): 21 s on 16 vCPUs (AMD EPYC).", "r²SCAN+SOC single point with band energies (12 atoms, 100 k-points, with a search for the band edges over many further k-points): 86 s on 16 vCPUs (AMD EPYC).", "HSE06+SOC single point with band energies (12 atoms, 48 k-points, bands at 4 k-points): 4.7 min on 32 vCPUs (Intel Xeon).", "r²SCAN single point (12 atoms, 36 k-points): 11 s on 4 vCPUs (Intel Xeon).", "r²SCAN single point (12 atoms, 288 k-points): 12 s on 16 vCPUs (AMD EPYC).", "r²SCAN single point with band energies (12 atoms, 160 k-points, bands at 221 k-points): 27 s on 16 vCPUs (Intel Xeon).", "Together these used 3.6 vCPU-hours."]}}